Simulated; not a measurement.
{"formula": "Y3Mg2VS8", "space_group": "R-3m", "property": "phonon spectrum", "method": {"name": "harmonic phonons by finite displacements in r²SCAN", "program": "The DFT code for the forces and phonopy 4.13 for the interpolation, with our own scripts for the force constants and sums", "known_error": "In our tests of r²SCAN on magnetic insulators, mostly with a U, the highest optical frequency at Γ, without any longitudinal shift, was typically 1% from the measured one and at worst 35% (17 crystals), and the entropy, which lacks the spins' part, up to 22% too low (4)."}, "notes": ["The force constants are from frozen waves at 6 distinct wavevectors, on a superlattice that is at least 15 Å across.", "Its magnetic state has less symmetry than its space group, as has any distortion that comes with it, which can split modes, and where it makes two kinds of one named point, the softer is listed.", "The LO–TO splitting is from Born charges and ε∞ found by perturbation theory with PBEsol+U, on the crystal as relaxed in PBEsol+U, with a U of 2.4 eV on V, so the longitudinal modes and the highest frequency are less sure than the rest.", "The optical frequencies at Γ are without the shift of the longitudinal modes.", "The sums over the modes are given whether or not the crystal survives to each temperature, and leave out anharmonicity, thermal expansion and the spins' part.", "An instability between the calculated wavevectors could be missed, as could a weak one to a uniform strain.", "The Debye temperature is that of a Debye spectrum with the same mean frequency, and can lie far from the usual one, which rests on the sound waves.", "The dispersion's lines are in the reciprocal axes of the conventional cell, and run from Γ up to the wave that doubles the primitive cell. A point with * is interpolated, which is least sure for the lowest branches, and can make a real mode imaginary. At ζ = 0 the longitudinal modes have their shift for that direction. The moments make some equivalent directions unlike. Each line is only one of those, and its indices don't say which.", "Wavevectors q are in the reciprocal axes of the conventional cell.", "The remaining notes are on the crystal's structure and ground state.", "r²SCAN can choose the wrong magnetic order, or give one to a crystal that really has none."], "caution": "The crystal's structure or ground state is in some doubt; see the notes after the results.", "structure": {"cell": {"a": 7.77, "c": 18.723}, "sites": [["Y", "9d", 0.5, 0, 0.5], ["Mg", "6c", 0, 0, 0.3749], ["V", "3a", 0, 0, 0], ["S", "6c", 0, 0, 0.2457], ["S", "18h", 0.1541, 0.8459, 0.0778]], "relaxed_in": "r²SCAN", "starting_structure": "a calculated one from the Materials Project"}, "values": {"has_imaginary_modes": false, "highest_frequency_cm-1": 390, "optical_frequencies_at_gamma_cm-1": [65, 72, 72, 109, 113, 127, 129, 134, 160, 161, 185, 191, 197, 198, 204, 209, 212, 218, 218, 223, 224, 227, 238, 252, 253, 260, 263, 264, 266, 269, 274, 306, 306, 307, 310, 311, 322, 353, 366], "highest_longitudinal_frequency_at_gamma_cm-1": 389, "frequencies_at_zone_boundary_cm-1": {"q = (0, 0, 3/2)": [49, 52, 54, 90, 91, 95, 96, 118, 121, 124, 159, 160, 167, 182, 195, 206, 206, 212, 213, 214, 215, 219, 225, 226, 230, 231, 231, 253, 256, 256, 271, 274, 278, 278, 295, 300, 304, 308, 314, 336, 370, 390], "q = (1/2, 0, 1/2)": [51, 54, 71, 77, 77, 105, 117, 121, 128, 140, 141, 147, 172, 178, 198, 198, 200, 202, 213, 215, 216, 220, 226, 231, 236, 238, 241, 246, 261, 263, 263, 264, 273, 276, 302, 302, 311, 314, 336, 345, 364, 374], "q = (0, 1/2, 1)": [54, 70, 78, 82, 86, 111, 114, 120, 120, 139, 143, 155, 172, 186, 189, 189, 196, 211, 213, 217, 219, 219, 224, 224, 226, 232, 241, 242, 246, 252, 276, 283, 286, 292, 294, 302, 311, 313, 328, 330, 368, 368]}, "dispersion_cm-1": {"(ζ, 0, 0)": {"ζ = 0": [0, 0, 0, 65, 72, 73, 109, 113, 127, 129, 135, 160, 161, 185, 192, 197, 198, 204, 212, 213, 218, 218, 223, 227, 238, 252, 253, 255, 262, 264, 266, 269, 274, 279, 306, 307, 310, 311, 322, 353, 359, 366], "ζ = 3/4*": [46, 66, 70, 79, 81, 100, 104, 117, 123, 130, 144, 158, 173, 180, 193, 202, 205, 208, 211, 215, 217, 222, 224, 225, 228, 234, 242, 251, 254, 256, 268, 270, 279, 280, 300, 305, 309, 314, 325, 334, 365, 381], "ζ = 3/2": [57, 72, 79, 83, 88, 111, 115, 119, 121, 137, 145, 155, 167, 187, 192, 198, 203, 206, 208, 213, 219, 220, 226, 228, 230, 238, 241, 242, 246, 249, 276, 280, 286, 293, 299, 305, 306, 310, 328, 331, 368, 368]}, "(ζ, ζ, 0)": {"ζ = 0": [0, 0, 0, 65, 72, 73, 109, 113, 127, 129, 134, 160, 161, 185, 191, 197, 198, 204, 212, 214, 218, 218, 223, 227, 238, 252, 253, 255, 263, 264, 266, 269, 274, 279, 306, 307, 310, 311, 322, 353, 358, 366], "ζ = 1/3*": [63, 74, 78, 81, 82, 96, 116, 125, 129, 136, 144, 145, 167, 182, 188, 194, 204, 207, 209, 215, 215, 223, 226, 230, 232, 238, 242, 246, 247, 251, 270, 273, 279, 287, 301, 306, 311, 321, 327, 342, 362, 368], "ζ = 1/2": [54, 70, 78, 82, 86, 111, 114, 120, 120, 139, 143, 155, 172, 186, 189, 189, 196, 211, 213, 217, 219, 219, 224, 224, 226, 232, 241, 242, 246, 252, 276, 283, 286, 292, 294, 302, 311, 313, 328, 330, 368, 368]}, "(0, 0, ζ)": {"ζ = 0": [0, 0, 0, 65, 72, 73, 109, 114, 127, 129, 137, 160, 161, 185, 197, 197, 198, 209, 212, 218, 218, 222, 224, 225, 227, 250, 253, 255, 260, 263, 264, 266, 269, 274, 306, 307, 307, 311, 322, 326, 366, 389], "ζ = 3/4*": [28, 31, 60, 77, 80, 80, 108, 112, 121, 122, 146, 164, 169, 186, 192, 198, 203, 208, 213, 214, 219, 219, 225, 225, 227, 245, 248, 253, 256, 257, 266, 269, 270, 282, 302, 304, 306, 310, 319, 331, 368, 389], "ζ = 3/2": [49, 52, 54, 90, 91, 95, 96, 118, 121, 124, 159, 160, 167, 182, 195, 206, 206, 212, 213, 214, 215, 219, 225, 226, 230, 231, 231, 253, 256, 256, 271, 274, 278, 278, 295, 300, 304, 308, 314, 336, 370, 390]}}, "density_of_states": {"bin_width_cm-1": 20, "percent_of_modes": [0, 1, 2, 7, 3, 5, 6, 4, 4, 6, 13, 12, 9, 7, 3, 9, 4, 1, 4, 0]}, "mean_frequency_cm-1": 212, "mean_frequency_by_element_cm-1": {"Y": 149, "Mg": 234, "V": 182, "S": 233}, "debye_temperature_of_the_mean_frequency_K": 406, "widest_gap_cm-1": 0, "zero_point_energy_meV_per_atom": 39.4, "vibrational_free_energy_meV_per_atom": {"50 K": 39, "100 K": 36, "200 K": 22, "298 K": -3, "600 K": -120, "1000 K": -334}, "vibrational_entropy_J_per_K_mol_atoms": {"50 K": 2.3, "100 K": 8.0, "200 K": 19.7, "298 K": 28.3, "600 K": 44.8, "1000 K": 57.4}, "isochoric_heat_capacity_J_per_K_mol_atoms": {"50 K": 4.7, "100 K": 12.6, "200 K": 20.3, "298 K": 22.6, "600 K": 24.3, "1000 K": 24.7}, "isochoric_specific_heat_at_298_K_J_per_g_K": 0.509, "mean_on_site_force_constant_N_per_m": {"Y": 152, "Mg": 88, "V": 114, "S": 114}, "rms_displacement_along_one_axis_at_298_K_Å": {"Y": 0.099, "Mg": 0.105, "V": 0.094, "S": 0.098}, "rms_displacement_along_one_axis_at_0_K_Å": {"Y": 0.042, "Mg": 0.059, "V": 0.047, "S": 0.052}, "rms_displacement_by_axis_at_298_K_Å": {"Y": {"c": 0.104, "perpendicular to c": 0.096}, "Mg": {"c": 0.097, "perpendicular to c": 0.108}, "V": {"c": 0.086, "perpendicular to c": 0.097}, "S": {"c": 0.093, "perpendicular to c": 0.1}}}, "ground_state": {"method": "r²SCAN", "program": "dft", "energy_above_hull_meV_per_atom": 58, "magnetic_order": "antiferromagnetic"}, "notes_on_the_results": {"notes": ["The zone's boundary is listed only where a wave doubles the cell. The softest mode there has 63% of its kinetic energy on Y and 34% on S, and moves the atoms mostly perpendicular to c.", "The spectrum has no gap wider than 6 cm⁻¹.", "The forces are those of its calculated antiferromagnetic order at 0 K.", "The remaining notes are on the crystal's structure and ground state.", "In its magnetic order, a distortion strains the crystal by up to 0.3% and shifts atoms by up to 0.02 Å, which is averaged out in the structure that is given.", "Without a U, the gap in r²SCAN of a compound with moments on an open d shell can be several times too narrow."]}, "run_times": {"this_property": ["r²SCAN single point, 120 runs (spin-polarised): from 52 s (28 atoms, 96 k-points) to 13 min (56 atoms, 48 k-points) on 16 vCPUs, summing to 9.7 h.", "PBEsol+U single point, 2 runs (28 atoms, 18 k-points, spin-polarised): 37 s each on 4 vCPUs (Intel Xeon).", "PBEsol+U single point (28 atoms, 75 k-points, spin-polarised): 20 s on 16 vCPUs (AMD EPYC).", "PBEsol+U search for the lowest filling of the orbitals (28 atoms, 4 k-points, spin-polarised, light settings): 2.0 min on 4 vCPUs (AMD EPYC).", "PBEsol+U relaxation (28 atoms, 18 k-points, spin-polarised, 5 steps): 15 s on 16 vCPUs (AMD EPYC).", "PBEsol+U single point with band energies, 3 runs (28 atoms, 75 k-points, spin-polarised): from 26 s (bands at 11 k-points) to 37 s (bands at 32 k-points) on 16 vCPUs, summing to 1.7 min.", "PBEsol+U DFPT permittivity and Born charges with their ground state (28 atoms, 36 k-points, further k-points of its own for the field's response, spin-polarised): 7.5 min on 16 vCPUs (AMD EPYC).", "phonopy, phonon spectrum and thermal properties from given force constants (14 atoms): 4 s on 4 vCPUs (AMD EPYC).", "phonopy, phonon density of states from given force constants (14 atoms): 4 s on 4 vCPUs (Intel Xeon).", "phonopy, phonon dispersion from given force constants (14 atoms): 1 s on 4 vCPUs (Intel Xeon).", "Together these used 157 vCPU-hours."]}}